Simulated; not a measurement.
{"material": "amorphous SiO₂/largely crystalline HfO₂ with an oxide layer of 75% V and 25% Be", "family": "dipole layers between amorphous silica and largely crystalline hafnia", "design": {"dopant": "Be", "codopant": "V", "share": 75}, "added_cations_1e14_per_cm2": {"Be": 1.81, "V": 5.44}, "method": "Learned potentials made this structure. NEP89 quenched the two films, and PET-MAD relaxed them, and then, with every mass set to 25 u, melted the middle of the stack at 5000 K, held it at 3200 K for 4.5 ps, cooled it to 1400 K in 9 ps and then to 100 K, and relaxed it. r²SCAN in our DFT code at 500 eV (PAW, Γ point, dipole correction) then relaxed it for up to 12 steps, towards 0.12 eV/Å. Atoms tagged 0 stayed where the potentials put them, and those tagged 2 moved as one body. The undoped stacks' and crystalline oxides' values were calculated beforehand in our DFT code, with the same PAW files. A threshold shift is the vacuum step of a blank, which is the same stack with a layer of HfO₂, less this stack's.", "check_against_measurements": {"summary": "This method missed its check against measured shifts twice. At first, against the stack with no layer, only three of La, Al, Y, Mg and Sc had the right sign, where four were asked. The blank was brought in after that, and Ti, Ta, Sr and three lanthanides were tried, the last with Y standing in for them in the melt. Differences between layers were then 0.32 V off (root mean square), where 0.25 was allowed and predicting no change gives 0.44. Against the blank, ten of the 11 shifts were too negative, and two of the three measured as positive weren't reproduced. The most negative shift was about twice the largest reported for it, and for the four new elements with negative measured shifts, differences were no better than predicting none. So the check supports a large change's direction, and not its size. Most measured doses are unknown, and two values are inferred from abstracts. The other elements, and the gap, thickness and energy, are unchecked.", "properties": {"threshold shift": {"bar": "missed, with differences between layers 0.32 V off, where 0.25 was allowed and predicting no change gives 0.44, and two of three measured positive shifts not reproduced", "least_change_taken_as_resolved": "0.75 V"}}}, "limits": "There is no silicon channel, gate metal or fixed charge, and the layer was put at the interface by hand. The potentials have no explicit long-range electrostatics. PET-MAD's energies favour large dipoles more than r²SCAN's do, so it probably exaggerates differences between layers. The slab's free faces can set its gap. The melt's height is fixed by an assumed volume for each oxide, which the added thickness mostly repeats.", "zero_of_the_shifts": "The blank only adds HfO₂ to HfO₂, which should shift nothing, yet its vacuum step lies 0.26 ± 0.05 V from that of the stack with no layer, for an unknown cause. So the zero of these shifts is unsure by about that much, and those from the blank were mostly more negative than the measured ones.", "cells": 127, "threshold_shift_V": {"mean": 0.0, "standard_error": 0.072}, "added_thickness_angstrom": {"mean": 3.011, "standard_error": 0.024}, "slab_gap_r2SCAN_plus_HSE06_opening_eV": {"mean": 3.039, "standard_error": 0.049}, "energy_per_cation_from_crystalline_oxide_eV": {"mean": -0.02, "standard_error": 0.03}, "single_cells_shifts_V": [0.58, 0.02, -1.24, -0.92, -1.33, -0.24, 0.54, -0.19, 0.39, -0.66, -0.23, 0.43, 0.3, -0.53, 0.79, -0.06, -0.9, 0.79, 0.23, -0.39, 0.43, 0.72, -0.12, -0.37, 0.21, 0.55, -1.47, -0.4, -0.14, -0.45, -0.12, -0.59, 0.57, 1.01, -0.11, -0.53, -0.05, -0.38, -0.31, -0.43, 0.74, 1.02, 0.03, -0.28, 1.1, 2.46, 1.52, -0.04, 0.59, -0.13, 0.37, 0.78, 1.07, -0.01, -0.57, 0.12, -1.52, -2.08, -0.56, 1.75, -0.8, 0.18, -1.4, -1.01, 0.36, 1.21, 0.19, -0.14, 0.07, -0.43, 1.57, -0.02, 0.76, 0.18, -0.83, -0.75, -0.15, -0.68, -0.5, 0.06, 0.1, 0.49, -0.45, -0.74, -0.48, -0.57, 1.12, -1.37, 0.1, 0.97, 0.39, 0.22, 0.78, 0.33, -1.17, -0.72, 0.01, 0.63, -1.53, -0.78, -0.04, 2.06, 0.49, 0.68, -0.54, 0.19, 0.3, -0.58, -0.77, 0.51, 0.79, -0.08, 0.49, -0.86, -0.26, 0.07, -2.04, -0.25, -0.46, 0.75, -0.76, 1.86, -0.64, -0.57, 0.54, 1.68, 0.51], "report": "Means over 127 cells, each ± its standard error. Learned potentials melted, quenched and relaxed them, and r²SCAN relaxed their middles further.\nLeft out: 1 because an atom of the melt reached an outer face.\nThreshold shift from the blank: +0.00 ± 0.07 V. Single cells scatter by 0.81 V, with quartiles of −0.54, −0.04 and +0.51 V.\nThat is a dipole of +0.00 ± 0.03 D for each added cation, counted positive where the hafnia's side is positive.\nFrom the stack with no layer, the shift would be +0.27 ± 0.07 V. The check against measurements didn't settle which zero is better.\nFormal ionic charges on the same atoms, with no electronic screening, would give −0.34 ± 0.35 V from the blank.\nIn 4 of the cells, HSE06 at fixed atoms moves the shift by −0.04 ± 0.02 V. That isn't included.\nNo measured shift was compared for Be.\nNo measured shift was compared for V.\nBe: effective coordination number 3.1, with Be–O bonds of 1.57 Å. Of its oxygens, 34% also bind Si and 43% Hf. Its depths have a standard deviation of 2.4 Å.\nV: effective coordination number 3.9, with V–O bonds of 1.72 Å. Of its oxygens, 19% also bind Si and 59% Hf. Its depths have a standard deviation of 1.9 Å.\nAgainst the stack with no layer, Si–O–Si bridges change by −0.1 ± 0.2 a cell, and oxygens on just one Si by +0.3 ± 0.3. Against the blank, whose HfO₂ itself opens about two bridges, they change by +2.0 ± 0.2 and −3.8 ± 0.3.\nThickness added to the stack with no layer: +3.01 ± 0.02 Å. The melt was held 2.80 Å taller, by an assumed 38.6 Å³ for each added cation with its oxygen, so this thickness mostly repeats an input.\nGap of the whole slab: 3.04 ± 0.05 eV, against 5.09 in the blank. It is r²SCAN's mean of 1.85 eV, plus the 1.19 eV that HSE06 adds in 4 of the cells.\nIn r²SCAN the highest filled state lies 94% on O, with 37% in the two unmelted outer layers. In r²SCAN the lowest empty state lies 72% on V, 25% on O, with 1% in the two unmelted outer layers. A state's shares are as our DFT code divides it among the atoms, and another division would give other shares.\nEnergy to take in a cation from BeO (space group 186, relaxed in r²SCAN in VASP) and V₂O₅ (space group 59, relaxed in r²SCAN in VASP): −0.02 ± 0.03 eV. It includes what the fast quench leaves in the glass.\nr²SCAN's root mean square force on the melted atoms was 0.18 eV/Å before it relaxed them. The largest force left in a cell has a median of 0.10 eV/Å, and is at most 1.22.", "run_times": ["melt and quench of 2 cells with the learned potential PET-MAD, 64 runs (169 atoms): 3,076 to 5,686 s each on 4 vCPUs (AMD EPYC, Intel Xeon).", "r²SCAN relaxation in our DFT code, 127 runs (169 atoms): 107 to 1,197 s each on 16 vCPUs (AMD EPYC, Intel Xeon).", "HSE06 single point in our DFT code, 4 runs (169 atoms): 589 to 665 s each on 16 vCPUs (AMD EPYC)."]}